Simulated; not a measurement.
{"material": "amorphous Hf₀.₆P₀.₄O₁.₆N₀.₄ on 4H-SiC", "family": "amorphous insulators on GaN and silicon carbide", "design": {"channel": "4H-SiC", "host": "Hf", "guest": "P", "share": 0.4, "nitrogen": 0.2}, "what": "one cell of amorphous Hf₀.₆P₀.₄O₁.₆N₀.₄", "formula": "Hf21N14O56P14", "method": "Quenched from the melt with the learned potential PET-MAD, which also gave the vibrations, and relaxed with its cell in r²SCAN (our DFT code). The gap with vibrations is from one snapshot, so its difference from the gap at rest is noisy. A gap is at Γ. It passes over one filled level for every 20 anions, and up to as many empty ones that are spread over fewer than ten atoms. The optical permittivity is from r²SCAN in VASP.", "check_against_measurements": {"summary": "Barriers for holes were compared with 18 photoemission values from three groups, mostly of simple oxides on GaN. A change of insulator within one group's values was 0.63 eV off, against 1.03 eV for predicting no change, but among the metal oxides alone it was hardly better than predicting no change. Barriers for electrons failed the same check (1.6 eV off, no better than no change), and oxynitrides, the interface's own dipole and the other properties are unchecked.", "properties": {"barrier for holes": {"bar": "missed, with an error in a change of 0.63 eV, where 0.5 was allowed and predicting no change gives 1.03", "least_change_taken_as_resolved": "0.65 eV"}}, "failed": {"barrier for electrons": "an error in a change of 1.63 eV, against a bar of 0.50 and 1.60 for predicting no change"}}, "known_limit": "Against 12 measured cases on GaN and SiC, ten of this method's conduction edges were within about 0.8 eV, as often high as low. MgO's was about 3 eV too low, and that of an oxide of Al and Ti 1.5 eV too high. So a change in the barrier for electrons between insulators was no better than predicting none.", "caveats": ["By our own rule, a cell is partly crystallised if its cations' strongest Bragg peak is over half a perfect crystal's. Glassy ones have 0.15 to 0.4 of it, and some lie between.", "The hybrid's gaps of these glasses can miss those of real films by about 2 eV either way. Silica's is 9.9 eV against a measured 8.9 (Afanas'ev and Stesmans, 2000), and MgO's barriers on GaN are 2.3 eV for holes and 0.1 for electrons, against a measured 1.2 and 2.8 (Supardan and colleagues, 2019)."], "quench_ps": 13.8, "partly_crystallised": false, "density_g_cm3": 5.857, "optical_permittivity_zz": 3.231, "gap_ev": {"r2scan": 4.067, "hse06": 5.069, "dielectric_dependent_pbe0": 6.382, "dielectric_dependent_pbe0_with_vibrations": 6.19}, "cations": {"Hf": {"anions_around": 6.381, "median_bond_angstrom": 2.124}, "P": {"anions_around": 3.929, "median_bond_angstrom": 1.555}}, "largest_force_left_ev_angstrom": 0.035, "structure_from_learned_potential": {"lattice_angstrom": [[11.455, 0.0, 0.0], [0.0, 11.455, 0.0], [0.0, 0.0, 11.455]], "sites_fractional": [["Hf", 0.6609, 0.0413, 0.3499], ["O", 0.6879, 0.7868, 0.5334], ["O", 0.2175, 0.2296, 0.2428], ["Hf", 0.7544, 0.4377, 0.5706], ["O", 0.2042, 0.1878, 0.958], ["O", 0.9363, 0.3956, 0.5643], ["O", 0.7436, 0.5696, 0.1555], ["O", 0.9699, 0.9009, 0.0298], ["O", 0.6896, 0.2425, 0.3654], ["O", 0.2713, 0.7437, 0.7432], ["O", 0.632, 0.1154, 0.7419], ["O", 0.3205, 0.9588, 0.3357], ["O", 0.0804, 0.5833, 0.6764], ["N", 0.1239, 0.3186, 0.6917], ["P", 0.6701, 0.7712, 0.4003], ["Hf", 0.3898, 0.4992, 0.9475], ["P", 0.7729, 0.5461, 0.8377], ["O", 0.9927, 0.1294, 0.557], ["Hf", 0.8197, 0.5995, 0.3161], ["P", 0.7232, 0.3344, 0.2747], ["N", 0.7639, 0.296, 0.685], ["Hf", 0.5158, 0.2235, 0.463], ["Hf", 0.2828, 0.8572, 0.2001], ["O", 0.8317, 0.595, 0.4948], ["O", 0.7427, 0.2174, 0.8974], ["O", 0.7043, 0.527, 0.7225], ["O", 0.8674, 0.0719, 0.7159], ["P", 0.6246, 0.5096, 0.14], ["N", 0.5636, 0.3239, 0.8014], ["N", 0.3416, 0.3522, 0.8213], ["O", 0.3702, 0.9329, 0.8063], ["O", 0.5864, 0.3906, 0.5376], ["Hf", 0.495, 0.7619, 0.0571], ["Hf", 0.4572, 0.4485, 0.6636], ["O", 0.6032, 0.8721, 0.3473], ["P", 0.6883, 0.7837, 0.8956], ["O", 0.2644, 0.0901, 0.701], ["N", 0.2165, 0.1179, 0.4541], ["N", 0.363, 0.2827, 0.4129], ["P", 0.8764, 0.1548, 0.1908], ["Hf", 0.8817, 0.7668, 0.5312], ["O", 0.9059, 0.526, 0.7875], ["Hf", 0.8729, 0.3045, 0.9848], ["Hf", 0.2093, 0.9177, 0.7147], ["P", 0.0906, 0.6764, 0.3628], ["P", 0.9442, 0.0191, 0.6159], ["O", 0.7341, 0.8759, 0.8112], ["Hf", 0.3061, 0.028, 0.9502], ["N", 0.4368, 0.1393, 0.8824], ["O", 0.1598, 0.783, 0.0685], ["P", 0.4497, 0.2777, 0.8795], ["P", 0.0975, 0.9044, 0.0222], ["Hf", 0.2656, 0.242, 0.6038], ["Hf", 0.704, 0.9704, 0.6549], ["O", 0.036, 0.7601, 0.454], ["O", 0.7851, 0.4275, 0.3557], ["O", 0.0439, 0.9425, 0.6616], ["O", 0.773, 0.4475, 0.9287], ["O", 0.3593, 0.6819, 0.9765], ["N", 0.6133, 0.3939, 0.2096], ["O", 0.9724, 0.2807, 0.8466], ["O", 0.6375, 0.6503, 0.3576], ["O", 0.4769, 0.6196, 0.601], ["N", 0.8533, 0.9419, 0.5452], ["O", 0.6655, 0.8213, 0.0239], ["N", 0.1727, 0.0008, 0.0996], ["O", 0.4506, 0.5643, 0.8028], ["O", 0.9215, 0.1404, 0.0617], ["P", 0.6775, 0.2433, 0.782], ["N", 0.7611, 0.667, 0.8937], ["O", 0.6484, 0.0772, 0.5183], ["O", 0.5382, 0.9033, 0.6694], ["O", 0.7941, 0.0598, 0.2318], ["O", 0.4582, 0.3394, 0.0021], ["O", 0.8031, 0.779, 0.3546], ["O", 0.914, 0.7244, 0.6963], ["O", 0.4417, 0.2331, 0.632], ["O", 0.4214, 0.0505, 0.5144], ["O", 0.3908, 0.9138, 0.055], ["O", 0.0485, 0.333, 0.0404], ["O", 0.9887, 0.6314, 0.2839], ["O", 0.1812, 0.7432, 0.2952], ["O", 0.2624, 0.9093, 0.5406], ["Hf", 0.9453, 0.2567, 0.6745], ["Hf", 0.4519, 0.7361, 0.718], ["O", 0.2099, 0.5148, 0.9261], ["N", 0.81, 0.2813, 0.1767], ["O", 0.5563, 0.7576, 0.8623], ["N", 0.1621, 0.906, 0.8927], ["Hf", 0.1188, 0.451, 0.5588], ["O", 0.5213, 0.1153, 0.316], ["Hf", 0.4522, 0.061, 0.713], ["Hf", 0.2032, 0.7061, 0.908], ["P", 0.24, 0.2366, 0.3748], ["Hf", 0.1095, 0.1788, 0.1153], ["N", 0.5306, 0.5692, 0.0673], ["O", 0.9906, 0.161, 0.2585], ["O", 0.1399, 0.5712, 0.4269], ["O", 0.0333, 0.6783, 0.8697], ["Hf", 0.1561, 0.3393, 0.8745], ["O", 0.1486, 0.3178, 0.4392], ["O", 0.42, 0.7567, 0.2086], ["P", 0.3049, 0.0079, 0.459], ["P", 0.987, 0.6318, 0.7562], ["O", 0.297, 0.433, 0.5935]]}, "structure_after_r2scan": {"lattice_angstrom": [[11.602, -0.101, 0.008], [-0.101, 11.334, 0.251], [0.008, 0.251, 11.377]], "sites_fractional": [["Hf", 0.6593, 0.048, 0.3575], ["O", 0.6844, 0.7836, 0.5325], ["O", 0.2161, 0.2374, 0.2381], ["Hf", 0.755, 0.4397, 0.5708], ["O", 0.2056, 0.185, 0.9564], ["O", 0.9383, 0.4001, 0.5651], ["O", 0.7378, 0.5762, 0.1526], ["O", 0.975, 0.8902, 0.0381], ["O", 0.7043, 0.2434, 0.3747], ["O", 0.2667, 0.7408, 0.7458], ["O", 0.632, 0.1127, 0.7482], ["O", 0.3269, 0.9634, 0.3332], ["O", 0.0795, 0.5782, 0.6785], ["N", 0.1254, 0.3123, 0.6898], ["P", 0.666, 0.7751, 0.3985], ["Hf", 0.3908, 0.4939, 0.9491], ["P", 0.7728, 0.5438, 0.8397], ["O", 0.9909, 0.134, 0.5522], ["Hf", 0.8153, 0.6116, 0.3091], ["P", 0.7366, 0.3341, 0.2757], ["N", 0.7657, 0.2944, 0.6862], ["Hf", 0.5158, 0.2345, 0.4593], ["Hf", 0.2868, 0.8588, 0.2017], ["O", 0.828, 0.5987, 0.4896], ["O", 0.7424, 0.2128, 0.9019], ["O", 0.7089, 0.5274, 0.7216], ["O", 0.8736, 0.0711, 0.7189], ["P", 0.6247, 0.5058, 0.1396], ["N", 0.5656, 0.3219, 0.8], ["N", 0.3455, 0.3525, 0.8194], ["O", 0.3687, 0.9277, 0.8017], ["O", 0.5877, 0.3991, 0.535], ["Hf", 0.4919, 0.7581, 0.0586], ["Hf", 0.4552, 0.4524, 0.6617], ["O", 0.597, 0.8777, 0.3485], ["P", 0.6865, 0.7795, 0.8996], ["O", 0.2635, 0.0873, 0.7014], ["N", 0.2166, 0.118, 0.4489], ["N", 0.3628, 0.2886, 0.4082], ["P", 0.882, 0.1495, 0.1976], ["Hf", 0.8735, 0.7714, 0.5297], ["O", 0.9052, 0.5231, 0.794], ["Hf", 0.8738, 0.299, 0.9833], ["Hf", 0.2047, 0.9147, 0.713], ["P", 0.0802, 0.688, 0.3616], ["P", 0.9426, 0.0209, 0.6141], ["O", 0.7348, 0.8772, 0.8161], ["Hf", 0.3037, 0.0245, 0.9446], ["N", 0.4352, 0.1352, 0.8778], ["O", 0.1647, 0.7746, 0.072], ["P", 0.4515, 0.2747, 0.8784], ["P", 0.1004, 0.8968, 0.0252], ["Hf", 0.2654, 0.2419, 0.5999], ["Hf", 0.7029, 0.9734, 0.6605], ["O", 0.0256, 0.7671, 0.4528], ["O", 0.7953, 0.4333, 0.3485], ["O", 0.0415, 0.941, 0.6555], ["O", 0.77, 0.4418, 0.9336], ["O", 0.3619, 0.6781, 0.9726], ["N", 0.6234, 0.3853, 0.2099], ["O", 0.9729, 0.281, 0.8461], ["O", 0.6361, 0.6546, 0.3533], ["O", 0.4696, 0.6281, 0.6008], ["N", 0.8465, 0.9481, 0.5466], ["O", 0.6639, 0.8135, 0.028], ["N", 0.1748, 0.9951, 0.0989], ["O", 0.4555, 0.5625, 0.8038], ["O", 0.9226, 0.1342, 0.0672], ["P", 0.6776, 0.2412, 0.7849], ["N", 0.7592, 0.664, 0.8942], ["O", 0.6386, 0.082, 0.5248], ["O", 0.5401, 0.9026, 0.6714], ["O", 0.7966, 0.0563, 0.2435], ["O", 0.4596, 0.3302, 0.0017], ["O", 0.7968, 0.7909, 0.3512], ["O", 0.9166, 0.7214, 0.693], ["O", 0.4406, 0.2365, 0.6285], ["O", 0.418, 0.0558, 0.5132], ["O", 0.3929, 0.9126, 0.0517], ["O", 0.0525, 0.3277, 0.037], ["O", 0.9825, 0.6491, 0.2775], ["O", 0.1752, 0.759, 0.3013], ["O", 0.2627, 0.9077, 0.5396], ["Hf", 0.9459, 0.2553, 0.6746], ["Hf", 0.4474, 0.7378, 0.7221], ["O", 0.2129, 0.5095, 0.9261], ["N", 0.822, 0.2796, 0.1806], ["O", 0.5568, 0.7551, 0.8647], ["N", 0.1603, 0.9026, 0.8923], ["Hf", 0.1195, 0.4524, 0.5574], ["O", 0.5283, 0.1296, 0.3146], ["Hf", 0.4537, 0.06, 0.7097], ["Hf", 0.2033, 0.6997, 0.9135], ["P", 0.2404, 0.2418, 0.3706], ["Hf", 0.1106, 0.1738, 0.1153], ["N", 0.5262, 0.5627, 0.0704], ["O", 0.9964, 0.1506, 0.2624], ["O", 0.1261, 0.5774, 0.4236], ["O", 0.0359, 0.6747, 0.8684], ["Hf", 0.1581, 0.3368, 0.8716], ["O", 0.153, 0.3215, 0.4377], ["O", 0.4142, 0.7486, 0.2096], ["P", 0.3054, 0.0095, 0.4557], ["P", 0.9885, 0.6284, 0.7564], ["O", 0.2965, 0.4365, 0.5903]]}, "run_times": ["r²SCAN and HSE06 on the channel's crystal in our DFT code (8 atoms): 8 s on 16 vCPUs (Intel Xeon).", "melt, quench and vibrations of the glass with PET-MAD, 6 runs (105 atoms): 965 to 1,811 s each on 4 vCPUs (AMD EPYC, Intel Xeon).", "r²SCAN relaxation of the glass in our DFT code, 6 runs (105 atoms): 130 to 598 s each on 16 vCPUs (AMD EPYC, Intel Xeon).", "levels of the glass in our DFT code, once with HSE06 and twice with dielectric-dependent PBE0, 6 runs (105 atoms): 402 to 1,200 s each on 16 vCPUs (AMD EPYC, Intel Xeon).", "melt and quench of the insulator on the channel with PET-MAD, 10 runs (284 atoms): 793 to 1,548 s each on 16 vCPUs (AMD EPYC, Intel Xeon).", "r²SCAN relaxation of the stack in our DFT code, 10 runs (380 atoms): 249 to 449 s each on 16 vCPUs (AMD EPYC, Intel Xeon)."]}